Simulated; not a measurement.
{"material": "amorphous Ta₁O₂.₁₄N₀.₂₄ on monolayer WSe₂", "family": "amorphous insulators on monolayer channels", "design": {"channel": "WSe2", "host": "Ta", "guest": null, "share": 0.4, "nitrogen": 0.1}, "what": "one periodic stack of amorphous Ta₁O₂.₁₄N₀.₂₄ and monolayer WSe₂, with two interfaces", "formula": "Ta35W12H8N9O78Se24", "method": "A stack is periodic, with one perfect trigonal prismatic sheet of 12 formula units between the two faces of a film of the insulator. The film was melted and quenched alone by the learned potential PET-MAD, with every mass set to 25 u, and four hydrogens on each face, which extra anions balance (two H₂O in an oxide). Restraints kept it within 21 Å, the anions apart, and each hydrogen on an anion near its face. That potential, with D3's dispersion, laid the sheet on the film and set the stack's height. Then r²SCAN+rVV10 relaxed its atoms for up to about eight steps at Γ, and r²SCAN at one other k-point lined up the sheet and the film's middle by the potentials at their atoms. The insulator's edges are medians over 6 cells of the glass alone, which PET-MAD quenched and r²SCAN relaxed. They are from PBE0 with 1/ε∞ of exact exchange, in one snapshot of PET-MAD's zero-point and 300 K vibrations. The sheet is cut from the 2H crystal, as r²SCAN+rVV10 relaxes that. Its edges are the free sheet's in HSE06, each moved as spin–orbit coupling moves r²SCAN's. The code is our DFT code, but for the crystal, the spin–orbit shifts and the glass's ε∞, which are VASP's.", "check_against_measurements": {"summary": "This method failed its check, against 20 barriers for holes by photoemission on MoS₂ and WS₂ of one or more layers. A change of insulator was 1.31 eV off (root mean square), where 0.5 was allowed and predicting no change gives 1.28. The values were 1.0 eV off, and the worst, one each of TiO₂ and ZnO, 2.5 eV. Three changes of channel on silica were 0.95 eV off, against 0.57. Six conduction edges by internal photoemission were from 0.4 eV too low to 1.4 eV too high. These figures are from before hydrogen was tethered to the anions in the melt. The channel's gap, which the barrier for electrons subtracts, is unchecked, as are the density, the permittivity and the bonds.", "properties": {}}, "caveats": ["The barriers rest on the dipoles of the film's faces, which the potential and the assumed amount of hydrogen set, and the standard errors leave that out. The potential feels no long-range field, and nothing keeps a film unpolarised. So a stack's barriers are for the film's middle, between faces whose own can differ by 2 eV. An insulator that is grown on a sheet may meet it quite differently, and its screening of the sheet's gap isn't included.", "A stack has a gap if r²SCAN gives it over 0.3 eV at its one k-point. The others are averaged in, and the mean is unsound if they are the majority.", "By our own rule, a cell is partly crystallised if its cations' strongest Bragg peak is over half a perfect crystal's. Glassy ones have 0.15 to 0.4 of it, and some lie between.", "The hybrid's gaps of these glasses can miss those of real films by about 2 eV either way. Silica's is 9.9 eV against a measured 8.9 (Afanas'ev and Stesmans, 2000).", "The quick quench leaves defects in some films, such as molecules of water, or silicon with under four anions."], "this_stack": {"electron_barrier_ev": 0.324, "hole_barrier_ev": 2.697, "r2scan_gap_at_one_k_point_ev": 1.56}, "mean_of_all_stacks": {"electron_barrier_ev": 0.1, "hole_barrier_ev": 2.92, "percent_with_a_gap": 93.75}, "partly_crystallised": false, "strongest_bragg_peak_of_the_cations": 0.256, "closest_pair_across_without_hydrogen": {"atoms": "Se–O", "angstrom": 2.85}, "hydrogens_on_no_anion": 0, "oxygens_with_two_or_more_hydrogens": 1, "quench_ps": 13.8, "structure_from_learned_potential": {"lattice_angstrom": [[11.424, 0.0, 0.0], [-5.712, 9.894, 0.0], [0.0, 0.0, 27.159]], "sites_fractional": [["W", 0.1624, 0.6547, 0.0622], ["Se", 0.8291, 0.3214, 0.0013], ["Se", 0.8293, 0.3212, 0.1238], ["W", 0.33, 0.9876, 0.0623], ["Se", 0.9959, 0.6545, 0.0012], ["Se", 0.9964, 0.6541, 0.124], ["W", 0.1633, 0.1542, 0.0622], ["Se", 0.8311, 0.8228, 0.0028], ["Se", 0.8297, 0.8213, 0.1243], ["W", 0.3289, 0.4878, 0.0624], ["Se", 0.996, 0.1546, 0.0014], ["Se", 0.9973, 0.1557, 0.1237], ["W", 0.4962, 0.8217, 0.0624], ["Se", 0.1628, 0.488, 0.0009], ["Se", 0.1627, 0.4882, 0.1232], ["W", 0.4963, 0.3203, 0.0621], ["Se", 0.163, 0.9872, 0.0013], ["Se", 0.1639, 0.9886, 0.1238], ["W", 0.6625, 0.6547, 0.0629], ["Se", 0.3299, 0.3214, 0.0011], ["Se", 0.3297, 0.3206, 0.1228], ["W", 0.8295, 0.9889, 0.0631], ["Se", 0.4957, 0.6545, 0.0017], ["Se", 0.4952, 0.6544, 0.1234], ["W", 0.6624, 0.1543, 0.0625], ["Se", 0.3298, 0.8211, 0.0008], ["Se", 0.3293, 0.8208, 0.1236], ["W", 0.8297, 0.4881, 0.0626], ["Se", 0.4964, 0.1541, 0.0008], ["Se", 0.4957, 0.1543, 0.1237], ["W", 0.9974, 0.8209, 0.063], ["Se", 0.6633, 0.4884, 0.0015], ["Se", 0.662, 0.4875, 0.1236], ["W", 0.9959, 0.3219, 0.0623], ["Se", 0.6635, 0.9881, 0.0013], ["Se", 0.6622, 0.9876, 0.1239], ["O", 0.1696, 0.2847, 0.5824], ["O", 0.0366, 0.071, 0.5189], ["Ta", 0.4028, 0.6193, 0.3734], ["O", 0.0433, 0.8365, 0.6574], ["Ta", 0.1115, 0.364, 0.7685], ["Ta", 0.2917, 0.6677, 0.6906], ["O", 0.2495, 0.2885, 0.4652], ["O", 0.2377, 0.5205, 0.6363], ["Ta", 0.0536, 0.6863, 0.6404], ["O", 0.0236, 0.0113, 0.8342], ["Ta", 0.9704, 0.5248, 0.5335], ["N", 0.0248, 0.0311, 0.2827], ["Ta", 0.3587, 0.0506, 0.4888], ["O", 0.8996, 0.0537, 0.4459], ["O", 0.3255, 0.4725, 0.2031], ["Ta", 0.9174, 0.8757, 0.3228], ["O", 0.6456, 0.0394, 0.4566], ["N", 0.9232, 0.8185, 0.4894], ["O", 0.8359, 0.0241, 0.658], ["O", 0.3489, 0.3595, 0.6591], ["O", 0.9446, 0.2152, 0.7429], ["O", 0.8727, 0.5731, 0.6834], ["O", 0.3757, 0.0562, 0.73], ["Ta", 0.976, 0.7522, 0.4321], ["O", 0.5305, 0.6988, 0.2435], ["O", 0.6501, 0.3643, 0.6156], ["O", 0.7934, 0.301, 0.4481], ["O", 0.1516, 0.6146, 0.512], ["O", 0.6245, 0.5532, 0.6612], ["O", 0.4994, 0.6998, 0.8221], ["Ta", 0.9704, 0.965, 0.6549], ["O", 0.7007, 0.8324, 0.5569], ["O", 0.5031, 0.5506, 0.4698], ["O", 0.1636, 0.0381, 0.7619], ["O", 0.3749, 0.8182, 0.7329], ["Ta", 0.8398, 0.956, 0.5142], ["O", 0.719, 0.2241, 0.2642], ["Ta", 0.8196, 0.1622, 0.6916], ["O", 0.5784, 0.6474, 0.3466], ["Ta", 0.6365, 0.6661, 0.8386], ["Ta", 0.4561, 0.3795, 0.4344], ["O", 0.6777, 0.5887, 0.5459], ["Ta", 0.6998, 0.9484, 0.4073], ["Ta", 0.0682, 0.8954, 0.5353], ["Ta", 0.3049, 0.1774, 0.7092], ["O", 0.5474, 0.47, 0.2725], ["Ta", 0.663, 0.5567, 0.326], ["O", 0.0945, 0.6137, 0.7039], ["O", 0.4613, 0.5913, 0.5771], ["O", 0.2515, 0.0761, 0.5519], ["O", 0.821, 0.6215, 0.3958], ["O", 0.9539, 0.9157, 0.5859], ["Ta", 0.8113, 0.2469, 0.3248], ["O", 0.1314, 0.7424, 0.4308], ["O", 0.0096, 0.3768, 0.5368], ["Ta", 0.402, 0.5135, 0.2609], ["N", 0.6154, 0.3942, 0.4745], ["O", 0.3898, 0.9375, 0.4496], ["O", 0.3662, 0.4458, 0.3888], ["Ta", 0.7138, 0.1808, 0.5006], ["O", 0.7766, 0.9469, 0.2375], ["O", 0.6446, 0.0331, 0.7205], ["O", 0.7934, 0.7849, 0.8086], ["O", 0.4343, 0.747, 0.5039], ["O", 0.4697, 0.9154, 0.8203], ["N", 0.514, 0.3258, 0.7204], ["O", 0.2162, 0.2727, 0.7499], ["Ta", 0.9838, 0.8823, 0.7801], ["O", 0.2435, 0.1805, 0.8874], ["O", 0.9028, 0.5643, 0.4725], ["O", 0.7529, 0.2872, 0.6888], ["O", 0.0076, 0.7085, 0.5679], ["O", 0.3274, 0.5908, 0.3119], ["O", 0.3795, 0.2336, 0.8078], ["O", 0.2695, 0.331, 0.2898], ["O", 0.1627, 0.9975, 0.4622], ["O", 0.3714, 0.1529, 0.6466], ["O", 0.2261, 0.8671, 0.519], ["O", 0.284, 0.6335, 0.4195], ["Ta", 0.0881, 0.3853, 0.5999], ["O", 0.0182, 0.8728, 0.378], ["O", 0.529, 0.8141, 0.3898], ["N", 0.8245, 0.6988, 0.2966], ["Ta", 0.5644, 0.3276, 0.7863], ["O", 0.5878, 0.4896, 0.8248], ["Ta", 0.1912, 0.1731, 0.8197], ["N", 0.1402, 0.115, 0.6615], ["Ta", 0.4634, 0.5415, 0.6424], ["N", 0.9818, 0.2741, 0.3124], ["O", 0.5341, 0.1392, 0.5223], ["O", 0.0025, 0.5137, 0.6061], ["Ta", 0.6252, 0.4127, 0.5459], ["O", 0.3979, 0.1871, 0.4425], ["N", 0.5871, 0.4116, 0.3813], ["O", 0.1156, 0.1597, 0.3803], ["Ta", 0.1012, 0.204, 0.3138], ["O", 0.7552, 0.4553, 0.7641], ["O", 0.0094, 0.4558, 0.7843], ["Ta", 0.7469, 0.4352, 0.4218], ["O", 0.9585, 0.2789, 0.6444], ["Ta", 0.49, 0.0014, 0.7558], ["O", 0.2423, 0.7581, 0.639], ["O", 0.7199, 0.0933, 0.3637], ["O", 0.6941, 0.8326, 0.4665], ["O", 0.8038, 0.1009, 0.5335], ["O", 0.5874, 0.176, 0.7938], ["O", 0.81, 0.3901, 0.3579], ["Ta", 0.2838, 0.2097, 0.6005], ["O", 0.9084, 0.8912, 0.721], ["Ta", 0.5585, 0.6872, 0.5184], ["N", 0.0057, 0.7287, 0.7843], ["O", 0.1379, 0.3114, 0.8312], ["O", 0.7952, 0.9057, 0.3594], ["O", 0.4654, 0.6797, 0.6803], ["Ta", 0.6861, 0.416, 0.679], ["O", 0.439, 0.3371, 0.5638], ["Ta", 0.948, 0.5651, 0.7528], ["Ta", 0.1049, 0.1271, 0.4493], ["O", 0.2442, 0.5236, 0.7395], ["O", 0.7798, 0.3707, 0.54], ["Ta", 0.2818, 0.7461, 0.4699], ["O", 0.6688, 0.689, 0.9055], ["H", 0.7264, 0.1793, 0.2354], ["H", 0.7546, 0.8669, 0.2186], ["H", 0.5913, 0.7726, 0.2643], ["H", 0.8739, 0.9916, 0.2432], ["H", 0.7341, 0.7461, 0.9303], ["H", 0.5101, 0.9751, 0.8479], ["H", 0.171, 0.1451, 0.9111], ["H", 0.4792, 0.7753, 0.8212]]}, "structure_after_r2scan": {"lattice_angstrom": [[11.424, 0.0, 0.0], [-5.712, 9.894, 0.0], [0.0, 0.0, 27.159]], "sites_fractional": [["W", 0.1548, 0.659, 0.062], ["Se", 0.8221, 0.3267, 0.0009], ["Se", 0.822, 0.3259, 0.1236], ["W", 0.3221, 0.993, 0.0618], ["Se", 0.9881, 0.6591, 0.0007], ["Se", 0.989, 0.6594, 0.1239], ["W", 0.1549, 0.1589, 0.0618], ["Se", 0.8231, 0.8277, 0.0021], ["Se", 0.8218, 0.8266, 0.1237], ["W", 0.3222, 0.4934, 0.0622], ["Se", 0.9885, 0.1599, 0.0005], ["Se", 0.9893, 0.1601, 0.1237], ["W", 0.4892, 0.8265, 0.0618], ["Se", 0.1554, 0.4929, 0.0005], ["Se", 0.1558, 0.4931, 0.1237], ["W", 0.4887, 0.3256, 0.062], ["Se", 0.1554, 0.9926, 0.0004], ["Se", 0.1559, 0.9931, 0.1236], ["W", 0.6542, 0.659, 0.0624], ["Se", 0.322, 0.3264, 0.0006], ["Se", 0.3215, 0.3252, 0.123], ["W", 0.8218, 0.9944, 0.0623], ["Se", 0.4883, 0.6595, 0.0005], ["Se", 0.4886, 0.6605, 0.1236], ["W", 0.6549, 0.1591, 0.062], ["Se", 0.3218, 0.8258, 0.0004], ["Se", 0.3222, 0.8261, 0.1233], ["W", 0.8218, 0.4933, 0.0624], ["Se", 0.4888, 0.1595, 0.0003], ["Se", 0.4884, 0.1591, 0.1235], ["W", 0.9898, 0.8261, 0.0624], ["Se", 0.6554, 0.4925, 0.0009], ["Se", 0.6542, 0.4925, 0.124], ["W", 0.9893, 0.3267, 0.062], ["Se", 0.6555, 0.9932, 0.0003], ["Se", 0.6545, 0.9928, 0.1237], ["O", 0.1695, 0.2817, 0.5823], ["O", 0.0435, 0.0652, 0.5211], ["Ta", 0.4135, 0.6177, 0.3763], ["O", 0.0449, 0.8372, 0.6527], ["Ta", 0.1033, 0.3585, 0.7674], ["Ta", 0.2926, 0.6657, 0.6915], ["O", 0.2537, 0.2906, 0.467], ["O", 0.2408, 0.5179, 0.6364], ["Ta", 0.0565, 0.6861, 0.6394], ["O", 0.0121, 0.0051, 0.8315], ["Ta", 0.9761, 0.5285, 0.532], ["N", 0.0348, 0.038, 0.2836], ["Ta", 0.3644, 0.0529, 0.4898], ["O", 0.9053, 0.0593, 0.4519], ["O", 0.3405, 0.4893, 0.205], ["Ta", 0.9242, 0.881, 0.3226], ["O", 0.6548, 0.0346, 0.4647], ["N", 0.9357, 0.8119, 0.4856], ["O", 0.8334, 0.0226, 0.6556], ["O", 0.3488, 0.3565, 0.6576], ["O", 0.9344, 0.2093, 0.7429], ["O", 0.8744, 0.5743, 0.6808], ["O", 0.3696, 0.0476, 0.7291], ["Ta", 0.9847, 0.7459, 0.4279], ["O", 0.5495, 0.7059, 0.2516], ["O", 0.6454, 0.3554, 0.6141], ["O", 0.7877, 0.2938, 0.4497], ["O", 0.1582, 0.6142, 0.5125], ["O", 0.6229, 0.5511, 0.6581], ["O", 0.4913, 0.6939, 0.8269], ["Ta", 0.9663, 0.9612, 0.6525], ["O", 0.6953, 0.8346, 0.5606], ["O", 0.5088, 0.5591, 0.466], ["O", 0.1515, 0.0283, 0.7598], ["O", 0.3744, 0.8141, 0.7342], ["Ta", 0.8419, 0.9632, 0.5211], ["O", 0.7216, 0.1977, 0.2662], ["Ta", 0.8165, 0.1606, 0.6898], ["O", 0.5897, 0.6465, 0.3499], ["Ta", 0.6293, 0.6578, 0.8387], ["Ta", 0.4611, 0.3802, 0.4341], ["O", 0.6779, 0.5921, 0.5456], ["Ta", 0.7108, 0.9498, 0.4115], ["Ta", 0.0708, 0.895, 0.533], ["Ta", 0.3032, 0.1727, 0.7098], ["O", 0.5574, 0.4714, 0.2732], ["Ta", 0.6745, 0.559, 0.3259], ["O", 0.0944, 0.6151, 0.7037], ["O", 0.4581, 0.5882, 0.5757], ["O", 0.2605, 0.0758, 0.5521], ["O", 0.8259, 0.615, 0.3923], ["O", 0.9413, 0.9094, 0.5827], ["Ta", 0.8152, 0.2398, 0.3265], ["O", 0.1437, 0.7426, 0.4281], ["O", 0.0081, 0.3748, 0.5362], ["Ta", 0.413, 0.5183, 0.263], ["N", 0.6221, 0.4021, 0.4746], ["O", 0.3984, 0.9398, 0.4515], ["O", 0.3677, 0.4378, 0.3878], ["Ta", 0.7194, 0.1828, 0.5047], ["O", 0.7825, 0.9802, 0.2428], ["O", 0.6409, 0.0339, 0.7192], ["O", 0.7807, 0.7768, 0.8051], ["O", 0.4409, 0.7504, 0.5051], ["O", 0.4716, 0.9154, 0.8209], ["N", 0.5143, 0.3217, 0.7163], ["O", 0.2002, 0.2632, 0.746], ["Ta", 0.9698, 0.8729, 0.778], ["O", 0.2565, 0.1664, 0.8784], ["O", 0.9125, 0.559, 0.4686], ["O", 0.7585, 0.2909, 0.6866], ["O", 0.0067, 0.7041, 0.5668], ["O", 0.3397, 0.5973, 0.3155], ["O", 0.3666, 0.2261, 0.7937], ["O", 0.2781, 0.336, 0.2905], ["O", 0.1723, 0.003, 0.4631], ["O", 0.366, 0.1454, 0.6466], ["O", 0.2279, 0.8652, 0.5184], ["O", 0.2921, 0.6312, 0.4218], ["Ta", 0.0898, 0.385, 0.5993], ["O", 0.0278, 0.8672, 0.3746], ["O", 0.5411, 0.8131, 0.3948], ["N", 0.8302, 0.7052, 0.296], ["Ta", 0.5592, 0.3259, 0.7834], ["O", 0.5762, 0.4799, 0.8228], ["Ta", 0.1786, 0.1626, 0.8163], ["N", 0.137, 0.1101, 0.6602], ["Ta", 0.4594, 0.5394, 0.6407], ["N", 0.9876, 0.2712, 0.3159], ["O", 0.541, 0.146, 0.524], ["O", 0.0099, 0.5148, 0.6054], ["Ta", 0.6275, 0.4155, 0.5453], ["O", 0.4052, 0.1889, 0.4436], ["N", 0.5895, 0.4055, 0.3813], ["O", 0.1189, 0.1533, 0.3822], ["Ta", 0.1128, 0.2076, 0.3158], ["O", 0.7492, 0.4537, 0.76], ["O", 0.0031, 0.4525, 0.783], ["Ta", 0.7497, 0.4304, 0.4197], ["O", 0.9651, 0.2801, 0.6451], ["Ta", 0.4883, 0.9994, 0.7561], ["O", 0.2454, 0.7563, 0.6394], ["O", 0.7286, 0.0945, 0.3704], ["O", 0.7082, 0.8336, 0.4713], ["O", 0.8128, 0.1066, 0.5415], ["O", 0.581, 0.1743, 0.7934], ["O", 0.8149, 0.3879, 0.3572], ["Ta", 0.2857, 0.2088, 0.6003], ["O", 0.9011, 0.8797, 0.7168], ["Ta", 0.5648, 0.6894, 0.5184], ["N", 0.9979, 0.7236, 0.7831], ["O", 0.1284, 0.3013, 0.8293], ["O", 0.8081, 0.9096, 0.3642], ["O", 0.4654, 0.677, 0.6805], ["Ta", 0.6848, 0.4175, 0.6763], ["O", 0.4406, 0.3386, 0.5634], ["Ta", 0.9436, 0.5612, 0.7506], ["Ta", 0.1095, 0.1291, 0.4511], ["O", 0.2393, 0.519, 0.7391], ["O", 0.7847, 0.3787, 0.5404], ["Ta", 0.2895, 0.7471, 0.4704], ["O", 0.675, 0.6777, 0.904], ["H", 0.7315, 0.1468, 0.2397], ["H", 0.7426, 0.8989, 0.2229], ["H", 0.5974, 0.7655, 0.2787], ["H", 0.8795, 0.0146, 0.2408], ["H", 0.7287, 0.7357, 0.9312], ["H", 0.5038, 0.9747, 0.849], ["H", 0.205, 0.1308, 0.9084], ["H", 0.4757, 0.7723, 0.8255]]}, "definitions": "The barrier for holes is the channel's valence edge less the insulator's, and that for electrons is the insulator's conduction edge less the channel's. By our own rule, the glass's valence edge passes over one filled level for every 20 anions, which in oxides usually puts it 0.2 to 0.7 eV under the highest, and with nitrogen can put it further. Its conduction edge passes over up to as many empty levels that are spread over fewer than ten atoms.", "run_times": ["r²SCAN and HSE06 on the channel in our DFT code, 2 runs (3 to 12 atoms): 24 to 45 s each on 16 vCPUs (AMD EPYC, Intel Xeon).", "melt, quench and vibrations of the glass with PET-MAD, 6 runs (98 atoms): 808 to 2,066 s each on 4 vCPUs (AMD EPYC, Intel Xeon).", "r²SCAN relaxation of the glass in our DFT code, 6 runs (98 atoms): 106 to 384 s each on 16 vCPUs (AMD EPYC).", "levels of the glass in our DFT code, once with HSE06 and twice with dielectric-dependent PBE0, 6 runs (98 atoms): 179 to 394 s each on 16 vCPUs (AMD EPYC).", "melt and quench of the film with PET-MAD, 16 runs (130 atoms): 721 to 2,483 s each on 4 vCPUs (AMD EPYC, Intel Xeon).", "relaxation of the sheet on the film with PET-MAD and D3, 16 runs (166 atoms): 182 to 641 s each on 4 vCPUs (AMD EPYC, Intel Xeon).", "r²SCAN+rVV10 relaxation of the stack in our DFT code, 16 runs (166 atoms): 84 to 147 s each on 16 vCPUs (AMD EPYC, Intel Xeon)."]}